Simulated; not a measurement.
{"formula": "Ce5N4F", "space_group": "C2/m", "property": "band gap", "method": {"name": "HSE06, without phonons or spin–orbit coupling", "program": "dft", "known_error": "In our tests HSE06 left no gap in two magnets that are measured to have one of about 1 eV or more."}, "notes": ["The calculation keeps the crystal's symmetry, so it could miss a gap that needs orbitals or charges to order, or atoms to pair.", "The remaining notes are on the crystal's structure and ground state.", "r²SCAN leaves the 4f electron of trivalent Ce at the Fermi level, which can make an insulator a metal. A partly filled 4f shell has several states in r²SCAN, and a calculation can end in one that is up to 0.1 eV per atom above the lowest.", "r²SCAN can give a metal moments that are too large, or that the real one lacks, and can choose the wrong order."], "values": {"band_gap_eV": 0.0, "sizes_of_the_largest_moments_within_atomic_spheres_μB": {"Ce": 0.92}}, "structure": {"cell": {"a": 11.973, "b": 3.591, "c": 8.873, "beta": 119.66}, "sites": [["Ce", "2a", 0, 0, 0], ["Ce", "4i", 0.2059, 0, 0.8094], ["Ce", "4i", 0.3954, 0, 0.6098], ["N", "4i", 0.1987, 0, 0.3042], ["N", "4i", 0.3967, 0, 0.0971], ["F", "2c", 0, 0, 0.5]], "relaxed_in": "r²SCAN", "starting_structure": "a calculated one from the Alexandria database"}, "ground_state": {"method": "r²SCAN", "program": "dft", "energy_above_hull_meV_per_atom": 8, "band_gap_eV": 0.0, "magnetic_order": "antiferromagnetic"}, "run_times": {"this_property": ["HSE06 single point with band energies (20 atoms, 48 k-points, bands at 15 k-points, spin-polarised): 27 min on 16 vCPUs (AMD EPYC 9R45).", "HSE06 single point with band energies (20 atoms, 48 k-points, bands at 15 k-points, spin-polarised): 14 min on 32 vCPUs (Intel Xeon).", "PBEsol+U single point, 2 runs (20 atoms, 12 k-points, spin-polarised): 64 s to 2.5 min each on 4 vCPUs.", "PBEsol+U search for the lowest filling of the orbitals (20 atoms, 12 k-points, spin-polarised, light settings): 1.9 min on 4 vCPUs (Intel Xeon 6975P-C).", "Together these used 15 vCPU-hours."]}}